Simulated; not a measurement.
{"title": "Ru dissolved in Au", "series": ["Guests in Au, on the host's site", "Ru in elemental metals, on the host's site"], "method": "Plane-wave PAW DFT in our DFT code, in a neutral periodic cell of the ideal crystal, of fixed size, at 0 K, with no zero-point energy or spin–orbit coupling. The learned potential PET-MAD-S 1.6 proposed starting structures, and gives none of the values. r²SCAN relaxed them with quicker settings: a 2×2×2 k-mesh, a smearing of 0.2 eV, coarser grids, larger cores for a host's late metals, and plane waves that fade out around 390 eV. r²SCAN's energies are single points at those structures, on a 6×6×6 mesh (interpolated from a coarser one) with that cutoff at 450 eV and a search for lower electronic and magnetic states, and are extrapolated from a smearing of 0.1 eV to none. PBEsol, RPBE and optB86b-vdW gave single points on the coarse mesh, with spin only where r²SCAN has moments and with those structures stretched to each one's own lattice, and take r²SCAN's correction for the mesh.", "definitions": "A solution energy is that of putting one guest atom in the crystal, and is positive where that costs energy. The guest comes from hexagonal close-packed Ru. A removed host atom joins the host. A relaxation volume is by how much the defect would swell a free crystal, from the cell's pressure. The strain energy is roughly what that swelling would take off the solution energy, and hasn't been taken off. A route's highest saddle includes the making of any vacancy, and so is its activation energy in equilibrium, along its easiest direction. Routes and sites that aren't listed aren't compared, and may be lower.", "known_errors": "These solution energies haven't been checked against measurements. In metals, solutes' activation energies by vacancies were on average 6% off the measured ones, and their differences 74%. That misses our mark for the differences. In tests, a final mesh 1.6 times as dense moved 9 solution energies by 0.03 eV on average (0.9% of their size, and 0.06 eV at most). Cells of twice the size moved 15 solution energies by 0.05 eV on average (1.4% of their size, and 0.19 eV at most). VASP in our DFT code's place moved 9 solution energies by 0.01 eV on average (0.3% of their size, and 0.03 eV at most).", "host": {"name": "Au", "structure": "face-centred cubic", "space_group": "Fm-3m (225)", "r²SCAN lattice constants, Å": [4.125, 4.125, 4.125], "r²SCAN bulk modulus, GPa": 154, "supercell": "108 sites, at least 12.37 Å from their images"}, "sites": {"on the Au site": {"solution energy, eV": {"r²SCAN": 1.36, "PBEsol": 1.34, "RPBE": 1.4, "optB86b-vdW": 1.34}, "agreement": "r²SCAN, PBEsol, RPBE and optB86b-vdW put it from 1.34 to 1.40 eV, a spread of 4% of r²SCAN's value.", "in r²SCAN": {"guest's nearest atoms' distances, Å": {"Au": [2.88, 2.88, 2.88, 2.88, 2.88, 2.88, 2.88, 2.88, 2.88, 2.88, 2.88, 2.88]}, "guest's Bader charge, e": 0.47, "guest's Bader volume, Å³": 15.2, "guest's moment, μB": 1.81, "relaxation volume, Å³": -2.2, "guest's moment in the other methods, μB": {"PBEsol": 0.0, "RPBE": 0.93, "optB86b-vdW": 0.0}, "those distances in the perfect crystal, Å": {"Au": [2.92, 2.92, 2.92, 2.92, 2.92, 2.92, 2.92, 2.92, 2.92, 2.92, 2.92, 2.92]}, "guest's distance from the site, Å": 0.0, "largest move of a host atom, Å": 0.03, "strain energy of the fixed cell, eV": 0.0, "atoms around the guest (x y z from it, Å)": "Au 2.04 -2.04 0.00; Au -2.04 -2.04 0.00; Au 0.00 -2.04 2.04; Au 2.04 0.00 2.04; Au 0.00 2.04 2.04; Au 2.04 2.04 0.00; Au 2.04 0.00 -2.04; Au -2.04 0.00 2.04; Au 0.00 -2.04 -2.04; Au 0.00 2.04 -2.04; Au -2.04 0.00 -2.04; Au -2.04 2.04 0.00"}}}, "compared": {"each route's highest saddle over the guest on its lowest site, eV": {"by vacancies": {"r²SCAN": 1.53, "PBEsol": 2.26, "RPBE": 1.5, "optB86b-vdW": 2.07}}}, "run_times": ["r²SCAN relaxation of the perfect supercell, in our DFT code (108 atoms): 112 s on 16 vCPUs (AMD EPYC).", "r²SCAN single points at the full cutoff, on the fine mesh with a search for lower electronic states, and on the coarse mesh, in our DFT code, 2 runs (108 atoms): 39 to 41 s each on one H100.", "single points in PBEsol, RPBE, optB86b-vdW, in our DFT code, 2 runs (108 atoms): 16 to 41 s each on one H100.", "relaxations of a reference crystal or molecule in each functional, in our DFT code, 4 runs (1 to 2 atoms): 6 to 14 s each on 8 vCPUs (AMD EPYC, Intel Xeon).", "a search for single sites' forms with the learned potential PET-MAD-S 1.6, which only proposes structures (108 atoms): 72 s on 4 vCPUs (AMD EPYC).", "r²SCAN relaxations of one site, in our DFT code (108 atoms): 726 s on 8 vCPUs (AMD EPYC 9755)."]}